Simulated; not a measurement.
{"material": "amorphous Zr₀.₈La₀.₂O₁.₉ on 4H-SiC", "family": "amorphous insulators on GaN and silicon carbide", "design": {"channel": "4H-SiC", "host": "Zr", "guest": "La", "share": 0.2, "nitrogen": 0}, "what": "one periodic stack of amorphous Zr₀.₈La₀.₂O₁.₉ and 4H-SiC(0001), with two interfaces", "formula": "La6Zr24C120H24O69Si120", "method": "Quenched from the melt with the learned potential PET-MAD, and partly relaxed in r²SCAN with the channel's inner planes held. The barriers use this stack's line-up, HSE06 edges for the channel, and dielectric-dependent PBE0 edges for the vibrating glass. The channel is two mirrored halves, whose backs are capped with hydrogen and face each other across a gap.", "check_against_measurements": {"summary": "Barriers for holes were compared with 18 photoemission values from three groups, mostly of simple oxides on GaN. A change of insulator within one group's values was 0.63 eV off, against 1.03 eV for predicting no change, but among the metal oxides alone it was hardly better than predicting no change. Barriers for electrons failed the same check (1.6 eV off, no better than no change), and oxynitrides, the interface's own dipole and the other properties are unchecked.", "properties": {"barrier for holes": {"bar": "missed, with an error in a change of 0.63 eV, where 0.5 was allowed and predicting no change gives 1.03", "least_change_taken_as_resolved": "0.65 eV"}}, "failed": {"barrier for electrons": "an error in a change of 1.63 eV, against a bar of 0.50 and 1.60 for predicting no change"}}, "known_limit": "Against 12 measured cases on GaN and SiC, ten of this method's conduction edges were within about 0.8 eV, as often high as low. MgO's was about 3 eV too low, and that of an oxide of Al and Ti 1.5 eV too high. So a change in the barrier for electrons between insulators was no better than predicting none.", "caveats": ["By our own rule, a cell is partly crystallised if its cations' strongest Bragg peak is over half a perfect crystal's. Glassy ones have 0.15 to 0.4 of it, and some lie between.", "The hybrid's gaps of these glasses can miss those of real films by about 2 eV either way. Silica's is 9.9 eV against a measured 8.9 (Afanas'ev and Stesmans, 2000), and MgO's barriers on GaN are 2.3 eV for holes and 0.1 for electrons, against a measured 1.2 and 2.8 (Supardan and colleagues, 2019)."], "quench_ps": 13.8, "partly_crystallised": false, "strongest_bragg_peak_of_the_cations": 0.387, "barriers_ev": {"electrons": 0.627, "holes": 1.944}, "r2scan_gap_at_one_k_point_ev": 2.527, "largest_force_left_ev_angstrom": 0.117, "structure_from_learned_potential": {"lattice_angstrom": [[9.228, 5.328, 0.0], [-9.228, 5.328, 0.0], [0.0, 0.0, 43.949]], "sites_fractional": [["Si", 0.0026, 0.5029, 0.6245], ["Si", 0.1669, 0.8385, 0.6246], ["Si", 0.9991, 0.0031, 0.6239], ["Si", 0.1723, 0.3373, 0.6241], ["Si", 0.3376, 0.6639, 0.6243], ["Si", 0.3354, 0.1687, 0.6241], ["Si", 0.5027, 0.502, 0.6247], ["Si", 0.6674, 0.8362, 0.6233], ["Si", 0.4983, 0.999, 0.6228], ["Si", 0.6683, 0.334, 0.6244], ["Si", 0.8338, 0.67, 0.6237], ["Si", 0.8326, 0.1688, 0.6229], ["C", 0.1697, 0.6698, 0.611], ["C", 0.3334, 0.0016, 0.6093], ["C", 0.1676, 0.1683, 0.6098], ["C", 0.3368, 0.5, 0.6089], ["C", 0.5, 0.8334, 0.6093], ["C", 0.5026, 0.3352, 0.6103], ["C", 0.6674, 0.6684, 0.6096], ["C", 0.8341, 0.0028, 0.6091], ["C", 0.6655, 0.1674, 0.6092], ["C", 0.8349, 0.5022, 0.6102], ["C", 1.0, 0.8361, 0.6098], ["C", 0.0028, 0.3361, 0.6103], ["Si", 0.1671, 0.6673, 0.567], ["Si", 0.3331, 0.0001, 0.5663], ["Si", 0.1667, 0.1669, 0.5666], ["Si", 0.334, 0.4999, 0.5663], ["Si", 0.4998, 0.8331, 0.5663], ["Si", 0.5004, 0.3337, 0.5668], ["Si", 0.6665, 0.6667, 0.5665], ["Si", 0.8335, 0.0004, 0.5662], ["Si", 0.6662, 0.1668, 0.5662], ["Si", 0.8335, 0.5004, 0.5667], ["Si", 1.0, 0.8338, 0.5665], ["Si", 0.0007, 0.3341, 0.5666], ["C", 0.1667, 0.5, 0.5521], ["C", 0.3333, 0.8333, 0.5521], ["C", 0.1667, 1.0, 0.5521], ["C", 0.3333, 0.3333, 0.5521], ["C", 0.5, 0.6667, 0.5521], ["C", 0.5, 0.1667, 0.5521], ["C", 0.6667, 0.5, 0.5521], ["C", 0.8333, 0.8333, 0.5521], ["C", 0.6667, 1.0, 0.5521], ["C", 0.8333, 0.3333, 0.5521], ["C", 0.0, 0.6667, 0.5521], ["C", 0.0, 0.1667, 0.5521], ["Si", 0.1667, 0.5, 0.509], ["Si", 0.3333, 0.8333, 0.509], ["Si", 0.1667, 1.0, 0.509], ["Si", 0.3333, 0.3333, 0.509], ["Si", 0.5, 0.6667, 0.509], ["Si", 0.5, 0.1667, 0.509], ["Si", 0.6667, 0.5, 0.509], ["Si", 0.8333, 0.8333, 0.509], ["Si", 0.6667, 1.0, 0.509], ["Si", 0.8333, 0.3333, 0.509], ["Si", 0.0, 0.6667, 0.509], ["Si", 0.0, 0.1667, 0.509], ["C", 0.1667, 0.6667, 0.4946], ["C", 0.3333, 0.0, 0.4946], ["C", 0.1667, 0.1667, 0.4946], ["C", 0.3333, 0.5, 0.4946], ["C", 0.5, 0.8333, 0.4946], ["C", 0.5, 0.3333, 0.4946], ["C", 0.6667, 0.6667, 0.4946], ["C", 0.8333, 0.0, 0.4946], ["C", 0.6667, 0.1667, 0.4946], ["C", 0.8333, 0.5, 0.4946], ["C", 0.0, 0.8333, 0.4946], ["C", 0.0, 0.3333, 0.4946], ["Si", 0.1667, 0.6667, 0.4517], ["Si", 0.3333, 0.0, 0.4517], ["Si", 0.1667, 0.1667, 0.4517], ["Si", 0.3333, 0.5, 0.4517], ["Si", 0.5, 0.8333, 0.4517], ["Si", 0.5, 0.3333, 0.4517], ["Si", 0.6667, 0.6667, 0.4517], ["Si", 0.8333, 0.0, 0.4517], ["Si", 0.6667, 0.1667, 0.4517], ["Si", 0.8333, 0.5, 0.4517], ["Si", 0.0, 0.8333, 0.4517], ["Si", 0.0, 0.3333, 0.4517], ["C", 1.0, 0.5, 0.4375], ["C", 0.1667, 0.8333, 0.4375], ["C", 0.0, 0.0, 0.4375], ["C", 0.1667, 0.3333, 0.4375], ["C", 0.3333, 0.6667, 0.4375], ["C", 0.3333, 0.1667, 0.4375], ["C", 0.5, 0.5, 0.4375], ["C", 0.6667, 0.8333, 0.4375], ["C", 0.5, 1.0, 0.4375], ["C", 0.6667, 0.3333, 0.4375], ["C", 0.8333, 0.6667, 0.4375], ["C", 0.8333, 0.1667, 0.4375], ["Si", 1.0, 0.5, 0.3944], ["Si", 0.1667, 0.8333, 0.3944], ["Si", 0.0, 0.0, 0.3944], ["Si", 0.1667, 0.3333, 0.3944], ["Si", 0.3333, 0.6667, 0.3944], ["Si", 0.3333, 0.1667, 0.3944], ["Si", 0.5, 0.5, 0.3944], ["Si", 0.6667, 0.8333, 0.3944], ["Si", 0.5, 1.0, 0.3944], ["Si", 0.6667, 0.3333, 0.3944], ["Si", 0.8333, 0.6667, 0.3944], ["Si", 0.8333, 0.1667, 0.3944], ["C", 0.1667, 0.6667, 0.38], ["C", 0.3333, 0.0, 0.38], ["C", 0.1667, 0.1667, 0.38], ["C", 0.3333, 0.5, 0.38], ["C", 0.5, 0.8333, 0.38], ["C", 0.5, 0.3333, 0.38], ["C", 0.6667, 0.6667, 0.38], ["C", 0.8333, 0.0, 0.38], ["C", 0.6667, 0.1667, 0.38], ["C", 0.8333, 0.5, 0.38], ["C", 0.0, 0.8333, 0.38], ["C", 0.0, 0.3333, 0.38], ["H", 0.1667, 0.6667, 0.3557], ["H", 0.3333, 0.0, 0.3557], ["H", 0.1667, 0.1667, 0.3557], ["H", 0.3333, 0.5, 0.3557], ["H", 0.5, 0.8333, 0.3557], ["H", 0.5, 0.3333, 0.3557], ["H", 0.6667, 0.6667, 0.3557], ["H", 0.8333, 0.0, 0.3557], ["H", 0.6667, 0.1667, 0.3557], ["H", 0.8333, 0.5, 0.3557], ["H", 0.0, 0.8333, 0.3557], ["H", 0.0, 0.3333, 0.3557], ["Si", 0.9966, 0.4964, 0.0012], ["Si", 0.1641, 0.8336, 0.9996], ["Si", 0.998, 0.9995, 0.9997], ["Si", 0.1613, 0.3304, 0.0011], ["Si", 0.3309, 0.6684, 0.9997], ["Si", 0.3314, 0.168, 0.9986], ["Si", 0.5003, 0.5019, 0.0018], ["Si", 0.6652, 0.8382, 0.9992], ["Si", 0.4962, 0.0009, 0.0003], ["Si", 0.6653, 0.3375, 0.9992], ["Si", 0.8293, 0.6698, 0.9993], ["Si", 0.8289, 0.1655, 0.0007], ["C", 0.1643, 0.6663, 0.0139], ["C", 0.33, 0.0005, 0.0138], ["C", 0.1646, 0.1661, 0.0139], ["C", 0.3304, 0.5001, 0.0137], ["C", 0.4975, 0.8339, 0.0138], ["C", 0.4982, 0.3339, 0.0142], ["C", 0.665, 0.6709, 0.0143], ["C", 0.8317, 0.0009, 0.0142], ["C", 0.664, 0.1688, 0.0138], ["C", 0.8321, 0.5032, 0.0137], ["C", 0.9978, 0.8329, 0.0138], ["C", 0.9959, 0.3304, 0.015], ["Si", 0.1665, 0.667, 0.0572], ["Si", 0.3326, 0.0002, 0.057], ["Si", 0.1664, 0.1663, 0.0571], ["Si", 0.3328, 0.5001, 0.0573], ["Si", 0.4996, 0.8333, 0.0571], ["Si", 0.4996, 0.333, 0.0572], ["Si", 0.6668, 0.6678, 0.0574], ["Si", 0.8331, 0.0, 0.0573], ["Si", 0.6661, 0.1672, 0.0571], ["Si", 0.833, 0.5009, 0.0571], ["Si", 0.9996, 0.8331, 0.057], ["Si", 0.9991, 0.3324, 0.0578], ["C", 0.1667, 0.5, 0.0715], ["C", 0.3333, 0.8333, 0.0715], ["C", 0.1667, 1.0, 0.0715], ["C", 0.3333, 0.3333, 0.0715], ["C", 0.5, 0.6667, 0.0715], ["C", 0.5, 0.1667, 0.0715], ["C", 0.6667, 0.5, 0.0715], ["C", 0.8333, 0.8333, 0.0715], ["C", 0.6667, 1.0, 0.0715], ["C", 0.8333, 0.3333, 0.0715], ["C", 0.0, 0.6667, 0.0715], ["C", 0.0, 0.1667, 0.0715], ["Si", 0.1667, 0.5, 0.1146], ["Si", 0.3333, 0.8333, 0.1146], ["Si", 0.1667, 1.0, 0.1146], ["Si", 0.3333, 0.3333, 0.1146], ["Si", 0.5, 0.6667, 0.1146], ["Si", 0.5, 0.1667, 0.1146], ["Si", 0.6667, 0.5, 0.1146], ["Si", 0.8333, 0.8333, 0.1146], ["Si", 0.6667, 1.0, 0.1146], ["Si", 0.8333, 0.3333, 0.1146], ["Si", 0.0, 0.6667, 0.1146], ["Si", 0.0, 0.1667, 0.1146], ["C", 0.1667, 0.6667, 0.1289], ["C", 0.3333, 0.0, 0.1289], ["C", 0.1667, 0.1667, 0.1289], ["C", 0.3333, 0.5, 0.1289], ["C", 0.5, 0.8333, 0.1289], ["C", 0.5, 0.3333, 0.1289], ["C", 0.6667, 0.6667, 0.1289], ["C", 0.8333, 0.0, 0.1289], ["C", 0.6667, 0.1667, 0.1289], ["C", 0.8333, 0.5, 0.1289], ["C", 0.0, 0.8333, 0.1289], ["C", 0.0, 0.3333, 0.1289], ["Si", 0.1667, 0.6667, 0.1719], ["Si", 0.3333, 0.0, 0.1719], ["Si", 0.1667, 0.1667, 0.1719], ["Si", 0.3333, 0.5, 0.1719], ["Si", 0.5, 0.8333, 0.1719], ["Si", 0.5, 0.3333, 0.1719], ["Si", 0.6667, 0.6667, 0.1719], ["Si", 0.8333, 0.0, 0.1719], ["Si", 0.6667, 0.1667, 0.1719], ["Si", 0.8333, 0.5, 0.1719], ["Si", 0.0, 0.8333, 0.1719], ["Si", 0.0, 0.3333, 0.1719], ["C", 1.0, 0.5, 0.1861], ["C", 0.1667, 0.8333, 0.1861], ["C", 0.0, 0.0, 0.1861], ["C", 0.1667, 0.3333, 0.1861], ["C", 0.3333, 0.6667, 0.1861], ["C", 0.3333, 0.1667, 0.1861], ["C", 0.5, 0.5, 0.1861], ["C", 0.6667, 0.8333, 0.1861], ["C", 0.5, 1.0, 0.1861], ["C", 0.6667, 0.3333, 0.1861], ["C", 0.8333, 0.6667, 0.1861], ["C", 0.8333, 0.1667, 0.1861], ["Si", 1.0, 0.5, 0.2292], ["Si", 0.1667, 0.8333, 0.2292], ["Si", 0.0, 0.0, 0.2292], ["Si", 0.1667, 0.3333, 0.2292], ["Si", 0.3333, 0.6667, 0.2292], ["Si", 0.3333, 0.1667, 0.2292], ["Si", 0.5, 0.5, 0.2292], ["Si", 0.6667, 0.8333, 0.2292], ["Si", 0.5, 1.0, 0.2292], ["Si", 0.6667, 0.3333, 0.2292], ["Si", 0.8333, 0.6667, 0.2292], ["Si", 0.8333, 0.1667, 0.2292], ["C", 0.1667, 0.6667, 0.2435], ["C", 0.3333, 0.0, 0.2435], ["C", 0.1667, 0.1667, 0.2435], ["C", 0.3333, 0.5, 0.2435], ["C", 0.5, 0.8333, 0.2435], ["C", 0.5, 0.3333, 0.2435], ["C", 0.6667, 0.6667, 0.2435], ["C", 0.8333, 0.0, 0.2435], ["C", 0.6667, 0.1667, 0.2435], ["C", 0.8333, 0.5, 0.2435], ["C", 0.0, 0.8333, 0.2435], ["C", 0.0, 0.3333, 0.2435], ["H", 0.1667, 0.6667, 0.2679], ["H", 0.3333, 0.0, 0.2679], ["H", 0.1667, 0.1667, 0.2679], ["H", 0.3333, 0.5, 0.2679], ["H", 0.5, 0.8333, 0.2679], ["H", 0.5, 0.3333, 0.2679], ["H", 0.6667, 0.6667, 0.2679], ["H", 0.8333, 0.0, 0.2679], ["H", 0.6667, 0.1667, 0.2679], ["H", 0.8333, 0.5, 0.2679], ["H", 0.0, 0.8333, 0.2679], ["H", 0.0, 0.3333, 0.2679], ["Zr", 0.5538, 0.26, 0.8041], ["O", 0.6748, 0.8421, 0.6602], ["Zr", 0.8421, 0.8526, 0.9317], ["O", 0.7413, 0.667, 0.9033], ["O", 0.2639, 0.5515, 0.7203], ["Zr", 0.3211, 0.49, 0.9387], ["O", 0.7721, 0.3112, 0.7149], ["O", 0.3289, 0.1674, 0.9618], ["O", 0.6216, 0.3648, 0.8468], ["Zr", 0.3577, 0.4551, 0.6954], ["O", 0.6803, 0.3354, 0.6622], ["O", 0.3693, 0.1204, 0.7873], ["O", 0.9425, 0.5209, 0.8581], ["O", 0.5215, 0.0973, 0.8374], ["O", 0.6381, 0.7499, 0.7261], ["O", 0.1619, 0.8256, 0.9619], ["Zr", 0.9434, 0.8643, 0.814], ["Zr", 0.6535, 0.1078, 0.6921], ["Zr", 0.0493, 0.1301, 0.8695], ["O", 0.7975, 0.708, 0.8453], ["O", 0.4419, 0.4663, 0.9085], ["O", 0.5117, 0.9707, 0.7224], ["O", 0.2138, 0.9269, 0.7206], ["Zr", 0.6245, 0.2062, 0.875], ["Zr", 0.6789, 0.7971, 0.8618], ["O", 0.9989, 0.9194, 0.8992], ["O", 0.9815, 0.4851, 0.7921], ["O", 0.9085, 0.5639, 0.9165], ["Zr", 0.1729, 0.5742, 0.7612], ["O", 0.8759, 0.9753, 0.8458], ["O", 0.0656, 0.0604, 0.7976], ["Zr", 0.6455, 0.485, 0.9314], ["La", 0.3085, 0.7897, 0.6952], ["O", 0.8235, 0.1704, 0.66], ["La", 0.6238, 0.9118, 0.7603], ["O", 0.8313, 0.6706, 0.6617], ["La", 0.2704, 0.0371, 0.9187], ["O", 0.2092, 0.2335, 0.7131], ["O", 0.3258, 0.6622, 0.9614], ["La", 0.31, 0.8858, 0.8144], ["O", 0.9978, 0.4788, 0.9641], ["Zr", 0.966, 0.3124, 0.9299], ["O", 0.685, 0.4256, 0.7726], ["Zr", 0.641, 0.0195, 0.9313], ["Zr", 0.8407, 0.5046, 0.6883], ["O", 0.1589, 0.7889, 0.8977], ["O", 0.7067, 0.9047, 0.9037], ["O", 0.1853, 0.347, 0.6615], ["Zr", 0.9451, 0.6959, 0.8762], ["O", 0.0222, 0.183, 0.9111], ["O", 0.5502, 0.3101, 0.9012], ["Zr", 0.4223, 0.6191, 0.8135], ["O", 0.7837, 0.0406, 0.7126], ["O", 0.2641, 0.1908, 0.8729], ["La", 0.0028, 0.2624, 0.7003], ["Zr", 0.0203, 0.7754, 0.7415], ["O", 0.8088, 0.6751, 0.9617], ["O", 0.1683, 0.8555, 0.6619], ["O", 0.0831, 0.8349, 0.8382], ["O", 0.4642, 0.445, 0.7331], ["O", 0.1569, 0.4967, 0.9148], ["O", 0.0596, 0.3021, 0.8503], ["Zr", 0.0676, 0.4785, 0.8329], ["O", 0.3821, 0.7431, 0.7776], ["O", 0.6883, 0.1789, 0.7831], ["O", 0.5033, 0.5074, 0.9639], ["O", 0.0115, 0.3368, 0.7495], ["O", 0.7785, 0.213, 0.9051], ["O", 0.4991, 0.9988, 0.9631], ["O", 0.4167, 0.3753, 0.8157], ["O", 0.2268, 0.4644, 0.7928], ["O", 0.9779, 0.9286, 0.7182], ["O", 0.1554, 0.3328, 0.963], ["O", 0.0133, 0.5877, 0.7253], ["O", 0.9889, 0.9859, 0.9627], ["Zr", 0.6504, 0.5872, 0.7534], ["O", 0.8046, 0.6386, 0.7179], ["Zr", 0.8315, 0.3497, 0.7613], ["O", 0.8226, 0.1641, 0.9624], ["O", 0.2583, 0.6551, 0.8356], ["O", 0.3464, 0.6514, 0.661], ["La", 0.2396, 0.25, 0.7737], ["Zr", 0.791, 0.8267, 0.6941], ["O", 0.5029, 0.5017, 0.6622], ["O", 0.1485, 0.7577, 0.7728], ["O", 0.5682, 0.8341, 0.8308], ["Zr", 0.1111, 0.6563, 0.9321], ["O", 0.4984, 0.0304, 0.9019], ["O", 0.3301, 0.1645, 0.6611], ["O", 0.5924, 0.6748, 0.7858], ["O", 0.4956, 0.9938, 0.6605], ["O", 0.9942, 0.0023, 0.6618], ["Zr", 0.4525, 0.3855, 0.8631], ["O", 0.9977, 0.5048, 0.6627], ["Zr", 0.1709, 0.0415, 0.6908], ["O", 0.6741, 0.8588, 0.9615], ["O", 0.8732, 0.7547, 0.7741], ["O", 0.4921, 0.5905, 0.8561], ["O", 0.6686, 0.3571, 0.9623]]}, "structure_after_r2scan": {"lattice_angstrom": [[9.228, 5.328, 0.0], [-9.228, 5.328, 0.0], [0.0, 0.0, 43.949]], "sites_fractional": [["Si", 0.0033, 0.5014, 0.6235], ["Si", 0.1678, 0.8362, 0.6239], ["Si", 0.9997, 0.0016, 0.6238], ["Si", 0.1731, 0.3362, 0.6239], ["Si", 0.337, 0.6649, 0.6226], ["Si", 0.3349, 0.1676, 0.6243], ["Si", 0.5016, 0.501, 0.6246], ["Si", 0.6673, 0.8352, 0.6235], ["Si", 0.4989, 0.998, 0.6232], ["Si", 0.6674, 0.3337, 0.6236], ["Si", 0.8338, 0.6674, 0.6238], ["Si", 0.8322, 0.1664, 0.6227], ["C", 0.1688, 0.6687, 0.6099], ["C", 0.3342, 0.0012, 0.6094], ["C", 0.1677, 0.167, 0.6098], ["C", 0.3363, 0.4993, 0.6086], ["C", 0.5016, 0.834, 0.6088], ["C", 0.5012, 0.3342, 0.61], ["C", 0.6676, 0.6676, 0.6099], ["C", 0.8344, 0.0011, 0.6091], ["C", 0.6657, 0.1666, 0.6092], ["C", 0.8353, 0.5011, 0.6096], ["C", 0.0, 0.8343, 0.6098], ["C", 0.0028, 0.334, 0.6102], ["Si", 0.1669, 0.6672, 0.5666], ["Si", 0.3335, 0.0002, 0.5665], ["Si", 0.1667, 0.1666, 0.5666], ["Si", 0.334, 0.4995, 0.5662], ["Si", 0.5004, 0.8335, 0.5662], ["Si", 0.4999, 0.3333, 0.5667], ["Si", 0.6665, 0.6665, 0.5667], ["Si", 0.8336, 0.0, 0.5663], ["Si", 0.666, 0.1665, 0.5663], ["Si", 0.8336, 0.5003, 0.5665], ["Si", 0.9999, 0.8335, 0.5666], ["Si", 0.0008, 0.3335, 0.5666], ["C", 0.1667, 0.5, 0.5521], ["C", 0.3333, 0.8333, 0.5521], ["C", 0.1667, 1.0, 0.5521], ["C", 0.3333, 0.3333, 0.5521], ["C", 0.5, 0.6667, 0.5521], ["C", 0.5, 0.1667, 0.5521], ["C", 0.6667, 0.5, 0.5521], ["C", 0.8333, 0.8333, 0.5521], ["C", 0.6667, 1.0, 0.5521], ["C", 0.8333, 0.3333, 0.5521], ["C", 0.0, 0.6667, 0.5521], ["C", 0.0, 0.1667, 0.5521], ["Si", 0.1667, 0.5, 0.509], ["Si", 0.3333, 0.8333, 0.509], ["Si", 0.1667, 1.0, 0.509], ["Si", 0.3333, 0.3333, 0.509], ["Si", 0.5, 0.6667, 0.509], ["Si", 0.5, 0.1667, 0.509], ["Si", 0.6667, 0.5, 0.509], ["Si", 0.8333, 0.8333, 0.509], ["Si", 0.6667, 1.0, 0.509], ["Si", 0.8333, 0.3333, 0.509], ["Si", 0.0, 0.6667, 0.509], ["Si", 0.0, 0.1667, 0.509], ["C", 0.1667, 0.6667, 0.4946], ["C", 0.3333, 0.0, 0.4946], ["C", 0.1667, 0.1667, 0.4946], ["C", 0.3333, 0.5, 0.4946], ["C", 0.5, 0.8333, 0.4946], ["C", 0.5, 0.3333, 0.4946], ["C", 0.6667, 0.6667, 0.4946], ["C", 0.8333, 0.0, 0.4946], ["C", 0.6667, 0.1667, 0.4946], ["C", 0.8333, 0.5, 0.4946], ["C", 0.0, 0.8333, 0.4946], ["C", 0.0, 0.3333, 0.4946], ["Si", 0.1667, 0.6667, 0.4517], ["Si", 0.3333, 0.0, 0.4517], ["Si", 0.1667, 0.1667, 0.4517], ["Si", 0.3333, 0.5, 0.4517], ["Si", 0.5, 0.8333, 0.4517], ["Si", 0.5, 0.3333, 0.4517], ["Si", 0.6667, 0.6667, 0.4517], ["Si", 0.8333, 0.0, 0.4517], ["Si", 0.6667, 0.1667, 0.4517], ["Si", 0.8333, 0.5, 0.4517], ["Si", 0.0, 0.8333, 0.4517], ["Si", 0.0, 0.3333, 0.4517], ["C", 1.0, 0.5, 0.4375], ["C", 0.1667, 0.8333, 0.4375], ["C", 0.0, 0.0, 0.4375], ["C", 0.1667, 0.3333, 0.4375], ["C", 0.3333, 0.6667, 0.4375], ["C", 0.3333, 0.1667, 0.4375], ["C", 0.5, 0.5, 0.4375], ["C", 0.6667, 0.8333, 0.4375], ["C", 0.5, 1.0, 0.4375], ["C", 0.6667, 0.3333, 0.4375], ["C", 0.8333, 0.6667, 0.4375], ["C", 0.8333, 0.1667, 0.4375], ["Si", 1.0, 0.5, 0.3944], ["Si", 0.1667, 0.8333, 0.3944], ["Si", 0.0, 0.0, 0.3944], ["Si", 0.1667, 0.3333, 0.3944], ["Si", 0.3333, 0.6667, 0.3944], ["Si", 0.3333, 0.1667, 0.3944], ["Si", 0.5, 0.5, 0.3944], ["Si", 0.6667, 0.8333, 0.3944], ["Si", 0.5, 1.0, 0.3944], ["Si", 0.6667, 0.3333, 0.3944], ["Si", 0.8333, 0.6667, 0.3944], ["Si", 0.8333, 0.1667, 0.3944], ["C", 0.1667, 0.6667, 0.38], ["C", 0.3333, 0.0, 0.38], ["C", 0.1667, 0.1667, 0.38], ["C", 0.3333, 0.5, 0.38], ["C", 0.5, 0.8333, 0.38], ["C", 0.5, 0.3333, 0.38], ["C", 0.6667, 0.6667, 0.38], ["C", 0.8333, 0.0, 0.38], ["C", 0.6667, 0.1667, 0.38], ["C", 0.8333, 0.5, 0.38], ["C", 0.0, 0.8333, 0.38], ["C", 0.0, 0.3333, 0.38], ["H", 0.1667, 0.6667, 0.3557], ["H", 0.3333, 0.0, 0.3557], ["H", 0.1667, 0.1667, 0.3557], ["H", 0.3333, 0.5, 0.3557], ["H", 0.5, 0.8333, 0.3557], ["H", 0.5, 0.3333, 0.3557], ["H", 0.6667, 0.6667, 0.3557], ["H", 0.8333, 0.0, 0.3557], ["H", 0.6667, 0.1667, 0.3557], ["H", 0.8333, 0.5, 0.3557], ["H", 0.0, 0.8333, 0.3557], ["H", 0.0, 0.3333, 0.3557], ["Si", 0.9983, 0.4962, 0.0018], ["Si", 0.1654, 0.8324, 0.9997], ["Si", 0.9978, 0.9968, 0.9994], ["Si", 0.1603, 0.3277, 0.0011], ["Si", 0.3314, 0.6659, 0.9996], ["Si", 0.3322, 0.1674, 0.9987], ["Si", 0.5009, 0.5006, 0.0018], ["Si", 0.6666, 0.8361, 0.9992], ["Si", 0.4974, 0.9991, 0.9999], ["Si", 0.6655, 0.3346, 0.9995], ["Si", 0.8304, 0.666, 0.9995], ["Si", 0.8296, 0.165, 0.9998], ["C", 0.166, 0.666, 0.0142], ["C", 0.3316, 0.9998, 0.0136], ["C", 0.1643, 0.1639, 0.0139], ["C", 0.3306, 0.4981, 0.0138], ["C", 0.4983, 0.832, 0.0136], ["C", 0.4989, 0.3329, 0.0144], ["C", 0.6662, 0.6692, 0.0143], ["C", 0.8326, 0.0005, 0.0139], ["C", 0.6645, 0.1668, 0.0137], ["C", 0.8326, 0.5004, 0.014], ["C", 0.9985, 0.8311, 0.0139], ["C", 0.9958, 0.3291, 0.015], ["Si", 0.1668, 0.667, 0.0573], ["Si", 0.3329, 0.0001, 0.0568], ["Si", 0.1661, 0.1658, 0.057], ["Si", 0.3328, 0.4997, 0.0573], ["Si", 0.4997, 0.8328, 0.057], ["Si", 0.4997, 0.3328, 0.0572], ["Si", 0.6669, 0.6677, 0.0573], ["Si", 0.8332, 0.0002, 0.057], ["Si", 0.6663, 0.1669, 0.057], ["Si", 0.833, 0.5003, 0.0572], ["Si", 0.9997, 0.8327, 0.057], ["Si", 0.9988, 0.3318, 0.0577], ["C", 0.1667, 0.5, 0.0715], ["C", 0.3333, 0.8333, 0.0715], ["C", 0.1667, 1.0, 0.0715], ["C", 0.3333, 0.3333, 0.0715], ["C", 0.5, 0.6667, 0.0715], ["C", 0.5, 0.1667, 0.0715], ["C", 0.6667, 0.5, 0.0715], ["C", 0.8333, 0.8333, 0.0715], ["C", 0.6667, 1.0, 0.0715], ["C", 0.8333, 0.3333, 0.0715], ["C", 0.0, 0.6667, 0.0715], ["C", 0.0, 0.1667, 0.0715], ["Si", 0.1667, 0.5, 0.1146], ["Si", 0.3333, 0.8333, 0.1146], ["Si", 0.1667, 1.0, 0.1146], ["Si", 0.3333, 0.3333, 0.1146], ["Si", 0.5, 0.6667, 0.1146], ["Si", 0.5, 0.1667, 0.1146], ["Si", 0.6667, 0.5, 0.1146], ["Si", 0.8333, 0.8333, 0.1146], ["Si", 0.6667, 1.0, 0.1146], ["Si", 0.8333, 0.3333, 0.1146], ["Si", 0.0, 0.6667, 0.1146], ["Si", 0.0, 0.1667, 0.1146], ["C", 0.1667, 0.6667, 0.1289], ["C", 0.3333, 0.0, 0.1289], ["C", 0.1667, 0.1667, 0.1289], ["C", 0.3333, 0.5, 0.1289], ["C", 0.5, 0.8333, 0.1289], ["C", 0.5, 0.3333, 0.1289], ["C", 0.6667, 0.6667, 0.1289], ["C", 0.8333, 0.0, 0.1289], ["C", 0.6667, 0.1667, 0.1289], ["C", 0.8333, 0.5, 0.1289], ["C", 0.0, 0.8333, 0.1289], ["C", 0.0, 0.3333, 0.1289], ["Si", 0.1667, 0.6667, 0.1719], ["Si", 0.3333, 0.0, 0.1719], ["Si", 0.1667, 0.1667, 0.1719], ["Si", 0.3333, 0.5, 0.1719], ["Si", 0.5, 0.8333, 0.1719], ["Si", 0.5, 0.3333, 0.1719], ["Si", 0.6667, 0.6667, 0.1719], ["Si", 0.8333, 0.0, 0.1719], ["Si", 0.6667, 0.1667, 0.1719], ["Si", 0.8333, 0.5, 0.1719], ["Si", 0.0, 0.8333, 0.1719], ["Si", 0.0, 0.3333, 0.1719], ["C", 1.0, 0.5, 0.1861], ["C", 0.1667, 0.8333, 0.1861], ["C", 0.0, 0.0, 0.1861], ["C", 0.1667, 0.3333, 0.1861], ["C", 0.3333, 0.6667, 0.1861], ["C", 0.3333, 0.1667, 0.1861], ["C", 0.5, 0.5, 0.1861], ["C", 0.6667, 0.8333, 0.1861], ["C", 0.5, 1.0, 0.1861], ["C", 0.6667, 0.3333, 0.1861], ["C", 0.8333, 0.6667, 0.1861], ["C", 0.8333, 0.1667, 0.1861], ["Si", 1.0, 0.5, 0.2292], ["Si", 0.1667, 0.8333, 0.2292], ["Si", 0.0, 0.0, 0.2292], ["Si", 0.1667, 0.3333, 0.2292], ["Si", 0.3333, 0.6667, 0.2292], ["Si", 0.3333, 0.1667, 0.2292], ["Si", 0.5, 0.5, 0.2292], ["Si", 0.6667, 0.8333, 0.2292], ["Si", 0.5, 1.0, 0.2292], ["Si", 0.6667, 0.3333, 0.2292], ["Si", 0.8333, 0.6667, 0.2292], ["Si", 0.8333, 0.1667, 0.2292], ["C", 0.1667, 0.6667, 0.2435], ["C", 0.3333, 0.0, 0.2435], ["C", 0.1667, 0.1667, 0.2435], ["C", 0.3333, 0.5, 0.2435], ["C", 0.5, 0.8333, 0.2435], ["C", 0.5, 0.3333, 0.2435], ["C", 0.6667, 0.6667, 0.2435], ["C", 0.8333, 0.0, 0.2435], ["C", 0.6667, 0.1667, 0.2435], ["C", 0.8333, 0.5, 0.2435], ["C", 0.0, 0.8333, 0.2435], ["C", 0.0, 0.3333, 0.2435], ["H", 0.1667, 0.6667, 0.2679], ["H", 0.3333, 0.0, 0.2679], ["H", 0.1667, 0.1667, 0.2679], ["H", 0.3333, 0.5, 0.2679], ["H", 0.5, 0.8333, 0.2679], ["H", 0.5, 0.3333, 0.2679], ["H", 0.6667, 0.6667, 0.2679], ["H", 0.8333, 0.0, 0.2679], ["H", 0.6667, 0.1667, 0.2679], ["H", 0.8333, 0.5, 0.2679], ["H", 0.0, 0.8333, 0.2679], ["H", 0.0, 0.3333, 0.2679], ["Zr", 0.5713, 0.2198, 0.8031], ["O", 0.6745, 0.843, 0.6608], ["Zr", 0.8438, 0.8381, 0.9322], ["O", 0.76, 0.6439, 0.9046], ["O", 0.2789, 0.5282, 0.7204], ["Zr", 0.316, 0.4747, 0.9388], ["O", 0.7773, 0.2852, 0.7127], ["O", 0.3321, 0.1717, 0.9619], ["O", 0.6005, 0.3261, 0.8443], ["Zr", 0.3616, 0.4199, 0.6965], ["O", 0.678, 0.3408, 0.661], ["O", 0.3792, 0.1043, 0.7891], ["O", 0.932, 0.4866, 0.8543], ["O", 0.5407, 0.0644, 0.8363], ["O", 0.6423, 0.7165, 0.7261], ["O", 0.1658, 0.8247, 0.962], ["Zr", 0.9509, 0.8377, 0.8139], ["Zr", 0.6541, 0.0698, 0.6929], ["Zr", 0.0457, 0.1141, 0.872], ["O", 0.8009, 0.6835, 0.8458], ["O", 0.4368, 0.4451, 0.9094], ["O", 0.5125, 0.9318, 0.7226], ["O", 0.2168, 0.9103, 0.7214], ["Zr", 0.6156, 0.1797, 0.8749], ["Zr", 0.6869, 0.7815, 0.8601], ["O", 0.0021, 0.9266, 0.901], ["O", 0.9799, 0.4599, 0.7897], ["O", 0.9302, 0.5173, 0.9138], ["Zr", 0.1761, 0.5533, 0.7597], ["O", 0.8892, 0.9551, 0.8442], ["O", 0.0713, 0.0162, 0.7907], ["Zr", 0.6312, 0.4664, 0.9319], ["La", 0.2983, 0.762, 0.6956], ["O", 0.8223, 0.1629, 0.6598], ["La", 0.6217, 0.8711, 0.762], ["O", 0.8309, 0.6631, 0.6619], ["La", 0.2664, 0.0282, 0.9205], ["O", 0.206, 0.2069, 0.7137], ["O", 0.3231, 0.655, 0.9614], ["La", 0.3121, 0.8547, 0.8147], ["O", 0.0046, 0.4844, 0.9649], ["Zr", 0.955, 0.325, 0.9283], ["O", 0.6876, 0.3892, 0.7722], ["Zr", 0.6424, 0.0057, 0.9315], ["Zr", 0.8394, 0.4843, 0.687], ["O", 0.146, 0.7774, 0.8989], ["O", 0.7064, 0.8852, 0.9031], ["O", 0.1882, 0.3426, 0.6614], ["Zr", 0.9447, 0.6565, 0.8751], ["O", 0.0214, 0.2011, 0.9094], ["O", 0.5547, 0.2998, 0.9005], ["Zr", 0.419, 0.5854, 0.8144], ["O", 0.7896, 0.0087, 0.7122], ["O", 0.2601, 0.1735, 0.8749], ["La", 0.0048, 0.2358, 0.6982], ["Zr", 0.0228, 0.7552, 0.7423], ["O", 0.8136, 0.6645, 0.9619], ["O", 0.1703, 0.8494, 0.6614], ["O", 0.0853, 0.8011, 0.8386], ["O", 0.4708, 0.4052, 0.7329], ["O", 0.1703, 0.4981, 0.9144], ["O", 0.0544, 0.2717, 0.8461], ["Zr", 0.0674, 0.4493, 0.83], ["O", 0.3811, 0.7174, 0.7782], ["O", 0.6973, 0.142, 0.7803], ["O", 0.503, 0.5057, 0.964], ["O", 0.0185, 0.3158, 0.7476], ["O", 0.7682, 0.1928, 0.9043], ["O", 0.5021, 0.9955, 0.9628], ["O", 0.388, 0.3668, 0.8195], ["O", 0.2197, 0.4402, 0.7918], ["O", 0.9765, 0.8969, 0.7164], ["O", 0.1508, 0.3266, 0.9634], ["O", 0.0383, 0.5813, 0.7244], ["O", 0.9877, 0.9793, 0.9625], ["Zr", 0.6549, 0.5536, 0.7534], ["O", 0.8117, 0.6061, 0.7193], ["Zr", 0.8362, 0.3191, 0.7589], ["O", 0.8221, 0.1652, 0.9615], ["O", 0.2586, 0.6255, 0.8364], ["O", 0.3438, 0.657, 0.6589], ["La", 0.2422, 0.2286, 0.7736], ["Zr", 0.7884, 0.8075, 0.6931], ["O", 0.5015, 0.5, 0.6621], ["O", 0.15, 0.7367, 0.7742], ["O", 0.583, 0.8099, 0.8265], ["Zr", 0.1295, 0.6532, 0.9333], ["O", 0.4909, 0.0083, 0.9019], ["O", 0.3275, 0.1643, 0.6616], ["O", 0.5768, 0.6281, 0.7843], ["O", 0.4966, 0.9902, 0.6609], ["O", 0.9966, 0.9992, 0.6619], ["Zr", 0.4471, 0.3665, 0.8633], ["O", 0.0012, 0.5024, 0.6614], ["Zr", 0.1704, 0.0167, 0.69], ["O", 0.6762, 0.8525, 0.9613], ["O", 0.8669, 0.7222, 0.7748], ["O", 0.5026, 0.5785, 0.858], ["O", 0.6674, 0.3487, 0.9625]]}, "definitions": "The barrier for holes is the channel's valence edge less the insulator's, and that for electrons is the insulator's conduction edge less the channel's. By our own rule, the glass's valence edge passes over one filled level for every 20 anions, which in oxides usually puts it 0.2 to 0.7 eV under the highest, and with nitrogen can put it further. Its conduction edge passes over up to as many empty levels that are spread over fewer than ten atoms.", "run_times": ["r²SCAN and HSE06 on the channel's crystal (8 atoms): 8 s on 16 vCPUs (Intel Xeon).", "melt, quench and vibrations of the glass with PET-MAD, 6 runs (87 atoms): 1,608 to 2,473 s each on 4 vCPUs (AMD EPYC).", "r²SCAN relaxation of the glass in the DFT code, 6 runs (87 atoms): 138 to 310 s each on 16 vCPUs (AMD EPYC, Intel Xeon).", "levels of the glass in the DFT code, once with HSE06 and twice with dielectric-dependent PBE0, 6 runs (87 atoms): 218 to 367 s each on 16 vCPUs (AMD EPYC, Intel Xeon).", "melt and quench of the insulator on the channel with PET-MAD, 10 runs (267 atoms): 582 to 2,076 s each on 16 vCPUs (AMD EPYC, Intel Xeon).", "r²SCAN relaxation of the stack in the DFT code, 10 runs (363 atoms): 183 to 547 s each on 16 vCPUs (Intel Xeon)."]}